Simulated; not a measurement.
{"material": "amorphous SiO₂/largely crystalline HfO₂ with an oxide layer of 50% Li and 50% Ti", "family": "dipole layers between amorphous silica and largely crystalline hafnia", "design": {"dopant": "Li", "codopant": "Ti", "share": 50}, "added_cations_1e14_per_cm2": {"Li": 3.63, "Ti": 3.63}, "method": "Learned potentials made this structure. NEP89 quenched the two films, and PET-MAD relaxed them, and then, with every mass set to 25 u, melted the middle of the stack at 5000 K, held it at 3200 K for 4.5 ps, cooled it to 1400 K in 9 ps and then to 100 K, and relaxed it. r²SCAN at 500 eV (PAW, Γ point, dipole correction) then relaxed it for up to 12 steps, towards 0.12 eV/Å. Atoms tagged 0 stayed where the potentials put them, and those tagged 2 moved as one body. The undoped stacks' and crystalline oxides' values were calculated beforehand in the DFT code, with the same PAW files. A threshold shift is the vacuum step of a blank, which is the same stack with a layer of HfO₂, less this stack's.", "check_against_measurements": "This method missed its check: for six elements, differences between mean shifts were 0.32 V off, where 0.25 was allowed and predicting no change gives 0.44. That supports a large change's direction, and not its size. The other quantities are unchecked. No measured shift was compared for Li. Measured with Ti alone, in other stacks: about +0.25 V for 1 nm of its oxide (Maeng et al., Applied Physics Letters 96, 082905, 2010).", "limits": "There is no silicon channel, gate metal or fixed charge, and the layer was put at the interface by hand. The potentials have no explicit long-range electrostatics. PET-MAD's energies favour large dipoles more than r²SCAN's do, so it probably exaggerates differences between layers. The slab's free faces can set its gap. The melt's height is fixed by an assumed volume for each oxide, which the added thickness mostly repeats.", "note": "This is one small glass. Its step scatters from glass to glass by 0.6 to 1.2 V, depending on the layer, so only the mean of many is a prediction. A state's shares are as the DFT code divides it among the atoms, and another division would give other shares.", "zero_of_the_shifts": "The blank only adds HfO₂ to HfO₂, which should shift nothing, yet its vacuum step lies 0.26 ± 0.05 V from that of the stack with no layer, for an unknown cause. So the zero of these shifts is unsure by about that much, and those from the blank were mostly more negative than the measured ones.", "threshold_shift_of_all_cells_V": {"mean": -0.652, "standard_error": 0.075, "cells": 128, "mean_from_the_stack_with_no_layer": -0.387}, "r2SCAN": {"vacuum_step_hafnia_less_silica_eV": -1.566, "slab_gap_eV": 3.296, "highest_filled_state_shares": {"O": 0.92, "Si": 0.05, "Hf": 0.0, "Ti": 0.0, "Li": 0.02}, "lowest_empty_state_shares": {"O": 0.22, "Si": 0.0, "Hf": 0.02, "Ti": 0.74, "Li": 0.01}, "threshold_shift_V": -0.079, "largest_force_left_eV_per_angstrom": 0.068, "dopants": {"Li": {"effective_coordination_number": 2.84, "oxygen_bond_angstrom": 1.879, "share_of_its_oxygens_on_Si": 0.82, "share_of_its_oxygens_on_Hf": 0.09}, "Ti": {"effective_coordination_number": 4.12, "oxygen_bond_angstrom": 1.847, "share_of_its_oxygens_on_Si": 0.47, "share_of_its_oxygens_on_Hf": 0.33}}, "Si_O_Si_bridges": 43, "oxygens_on_one_Si": 10, "O_O_bonds": 0}, "structure_from_the_learned_potentials": {"cell_angstrom": [10.5, 10.5, 28.0], "elements": "O Si Si O O Si Si O O Si O O Si O O O O O Si O O O O O O O O O Si O O Si O O O Si Si O O O Si O O O Si O O Si O O Si Si Si O Si O O O O Si O O Si Si Si O Si Si O O O O O O Hf O Hf Hf O O O O Hf Hf O Hf O O O O O O Hf Hf O O Hf Hf O O Hf O O Hf Hf O O O O Hf Hf O O Hf O O Hf O O O O O Hf O O Hf O Hf O Hf O O O O Hf O O O Hf O O O O Hf O Ti Ti Li Li O O O Li Ti O Li O O O Ti O O", "tags": "011101000001011010001111010101010000000011110111101000111001010111011001112211222121221112221211221122122221111211211122121212111222221211221121111111111111111111", "positions_angstrom": [[0.079, 10.281, 7.714], [7.146, 1.484, 11.495], [7.021, 5.723, 10.907], [0.99, 3.72, 9.891], [1.404, 2.57, 7.51], [6.577, 3.05, 9.156], [5.028, 10.358, 7.078], [2.867, 2.865, 5.4], [10.083, 4.404, 7.734], [9.795, 4.608, 6.122], [2.537, 8.238, 8.482], [7.592, 2.183, 10.105], [1.362, 2.436, 5.889], [7.184, 8.717, 11.669], [4.662, 2.291, 14.028], [9.0, 10.304, 5.555], [7.872, 6.759, 10.026], [5.268, 10.115, 8.657], [1.043, 3.939, 8.31], [8.203, 4.44, 5.771], [8.68, 9.242, 9.451], [5.568, 6.36, 11.286], [9.963, 2.815, 11.846], [0.915, 9.218, 10.048], [4.459, 1.349, 6.775], [8.488, 0.702, 12.049], [0.972, 0.906, 5.498], [3.343, 0.557, 10.292], [0.024, 10.211, 6.076], [10.478, 5.208, 11.936], [4.045, 9.175, 6.545], [5.486, 3.393, 13.167], [6.815, 3.069, 7.554], [0.403, 8.743, 5.555], [2.076, 5.134, 7.915], [9.358, 0.05, 8.766], [3.682, 5.298, 8.137], [0.218, 3.483, 5.362], [10.279, 6.094, 5.672], [7.656, 1.917, 5.435], [4.247, 5.37, 11.295], [9.59, 7.811, 11.561], [7.67, 5.393, 12.414], [1.988, 3.417, 12.366], [0.621, 7.326, 6.295], [3.853, 5.272, 9.739], [4.72, 3.908, 11.848], [4.878, 0.718, 9.854], [5.859, 0.542, 11.174], [2.228, 7.192, 6.085], [7.269, 5.481, 14.083], [4.264, 2.882, 6.246], [7.805, 0.562, 6.3], [8.265, 0.832, 7.845], [9.963, 1.234, 11.49], [5.174, 2.246, 9.369], [6.711, 4.501, 9.873], [6.435, 10.212, 6.296], [4.238, 3.925, 7.503], [0.33, 6.792, 11.713], [4.31, 6.599, 7.383], [1.118, 6.717, 10.272], [3.308, 7.849, 7.094], [0.769, 3.816, 11.497], [1.121, 7.881, 9.147], [9.977, 1.027, 9.893], [7.058, 3.302, 5.983], [8.29, 8.214, 10.67], [3.252, 6.064, 12.312], [5.545, 3.432, 5.366], [0.199, 7.421, 7.88], [4.827, 8.012, 13.764], [4.427, 7.276, 18.958], [1.69, 3.73, 18.917], [4.15, 3.77, 21.112], [0.268, 3.773, 22.587], [5.79, 8.884, 18.475], [3.11, 7.114, 17.089], [5.565, 5.525, 20.63], [3.036, 5.52, 20.824], [2.71, 0.268, 22.635], [9.402, 2.056, 16.962], [6.813, 2.019, 22.213], [0.574, 5.505, 18.522], [8.287, 5.52, 20.825], [6.814, 9.018, 22.213], [9.64, 3.843, 18.842], [1.857, 2.127, 16.92], [9.732, 5.666, 16.974], [7.959, 7.268, 22.637], [5.519, 3.773, 22.585], [5.562, 2.023, 20.627], [3.108, 3.776, 17.478], [1.565, 9.017, 22.214], [6.809, 1.427, 16.531], [9.681, 7.284, 18.994], [1.564, 5.519, 22.215], [4.151, 7.27, 21.114], [7.252, 8.978, 16.871], [7.001, 7.307, 18.848], [1.564, 2.019, 22.213], [0.268, 0.272, 22.586], [1.678, 7.23, 18.646], [9.401, 3.77, 21.113], [9.4, 7.271, 21.113], [0.268, 7.274, 22.589], [0.314, 2.023, 20.629], [2.259, 9.097, 17.134], [9.615, 0.344, 18.97], [8.453, 7.313, 17.398], [5.813, 5.505, 18.488], [3.037, 9.019, 20.825], [0.752, 0.534, 12.158], [8.504, 4.036, 16.942], [7.96, 0.268, 22.635], [7.232, 5.676, 17.023], [8.395, 0.215, 17.352], [4.48, 3.725, 19.023], [2.709, 7.266, 22.637], [3.036, 2.021, 20.824], [6.962, 3.604, 18.289], [8.286, 9.02, 20.825], [3.023, 0.455, 17.299], [2.71, 3.769, 22.638], [4.931, 8.164, 16.663], [9.4, 0.27, 21.112], [4.395, 0.171, 18.795], [5.816, 1.962, 18.457], [1.583, 0.382, 18.774], [4.149, 0.27, 21.112], [5.518, 0.274, 22.586], [0.315, 5.524, 20.63], [8.286, 2.021, 20.823], [5.518, 7.273, 22.588], [0.678, 9.03, 18.516], [0.314, 9.023, 20.629], [9.744, 9.07, 17.057], [6.491, 10.151, 14.459], [6.815, 5.519, 22.214], [5.565, 9.023, 20.63], [6.948, 0.221, 18.768], [4.416, 5.386, 17.077], [7.96, 3.769, 22.637], [0.407, 2.087, 18.478], [8.343, 4.49, 14.822], [2.039, 10.095, 11.178], [5.476, 1.03, 15.234], [2.798, 2.298, 13.401], [7.802, 9.675, 13.072], [1.074, 7.364, 13.0], [1.925, 5.336, 16.975], [5.848, 4.663, 14.106], [5.452, 8.274, 11.958], [2.866, 7.491, 13.413], [4.424, 2.159, 16.966], [9.134, 4.135, 13.005], [7.2, 7.007, 14.663], [2.732, 7.195, 15.142], [6.82, 2.571, 12.662], [5.903, 8.409, 15.054], [4.131, 10.484, 15.608], [2.973, 9.077, 12.243]]}, "structure_after_r2SCAN": {"cell_angstrom": [10.5, 10.5, 28.0], "elements": "O Si Si O O Si Si O O Si O O Si O O O O O Si O O O O O O O O O Si O O Si O O O Si Si O O O Si O O O Si O O Si O O Si Si Si O Si O O O O Si O O Si Si Si O Si Si O O O O O O Hf O Hf Hf O O O O Hf Hf O Hf O O O O O O Hf Hf O O Hf Hf O O Hf O O Hf Hf O O O O Hf Hf O O Hf O O Hf O O O O O Hf O O Hf O Hf O Hf O O O O Hf O O O Hf O O O O Hf O Ti Ti Li Li O O O Li Ti O Li O O O Ti O O", "tags": "011101000001011010001111010101010000000011110111101000111001010111011001112211222121221112221211221122122221111211211122121212111222221211221121111111111111111111", "positions_angstrom": [[0.079, 10.281, 7.714], [7.102, 1.456, 11.482], [6.94, 5.726, 10.81], [0.988, 3.715, 9.89], [1.404, 2.57, 7.51], [6.544, 3.034, 9.14], [5.028, 10.358, 7.078], [2.867, 2.865, 5.4], [10.083, 4.404, 7.734], [9.795, 4.608, 6.122], [2.537, 8.238, 8.482], [7.556, 2.193, 10.116], [1.362, 2.436, 5.889], [7.123, 8.708, 11.557], [4.5, 2.231, 13.873], [9.0, 10.304, 5.555], [7.753, 6.762, 9.896], [5.268, 10.115, 8.657], [1.043, 3.939, 8.31], [8.203, 4.44, 5.771], [8.667, 9.231, 9.397], [5.501, 6.355, 11.252], [9.948, 2.809, 11.824], [0.881, 9.207, 10.031], [4.459, 1.349, 6.775], [8.458, 0.69, 12.04], [0.972, 0.906, 5.498], [3.292, 0.578, 10.22], [0.024, 10.211, 6.076], [10.49, 5.2, 11.943], [4.045, 9.175, 6.545], [5.377, 3.339, 13.08], [6.815, 3.069, 7.554], [0.403, 8.743, 5.555], [2.076, 5.134, 7.915], [9.358, 0.05, 8.766], [3.682, 5.298, 8.137], [0.218, 3.483, 5.362], [10.279, 6.094, 5.672], [7.656, 1.917, 5.435], [4.202, 5.347, 11.256], [9.49, 7.718, 11.464], [7.609, 5.351, 12.287], [1.976, 3.372, 12.362], [0.621, 7.326, 6.295], [3.822, 5.269, 9.715], [4.676, 3.874, 11.745], [4.842, 0.718, 9.828], [5.806, 0.53, 11.154], [2.228, 7.192, 6.085], [7.192, 5.386, 13.938], [4.264, 2.882, 6.246], [7.805, 0.562, 6.3], [8.265, 0.832, 7.845], [9.937, 1.226, 11.497], [5.145, 2.235, 9.341], [6.628, 4.503, 9.798], [6.435, 10.212, 6.296], [4.238, 3.925, 7.503], [0.285, 6.784, 11.653], [4.31, 6.599, 7.383], [1.098, 6.698, 10.236], [3.308, 7.849, 7.094], [0.768, 3.804, 11.496], [1.119, 7.876, 9.136], [9.964, 1.016, 9.903], [7.058, 3.302, 5.983], [8.223, 8.182, 10.567], [3.117, 6.004, 12.196], [5.545, 3.432, 5.366], [0.199, 7.421, 7.88], [4.785, 7.863, 13.557], [4.284, 7.069, 18.654], [1.539, 3.515, 18.577], [3.994, 3.556, 20.785], [0.112, 3.559, 22.26], [5.667, 8.697, 18.181], [2.983, 6.914, 16.862], [5.41, 5.311, 20.302], [2.88, 5.306, 20.497], [2.554, 0.055, 22.308], [9.279, 1.843, 16.652], [6.658, 1.805, 21.886], [0.422, 5.313, 18.202], [8.131, 5.307, 20.498], [6.659, 8.805, 21.886], [9.495, 3.632, 18.532], [1.722, 1.909, 16.576], [9.584, 5.449, 16.67], [7.803, 7.055, 22.309], [5.363, 3.559, 22.257], [5.407, 1.809, 20.3], [2.958, 3.572, 17.15], [1.409, 8.804, 21.887], [6.682, 1.287, 16.264], [9.523, 7.087, 18.651], [1.409, 5.305, 21.888], [3.995, 7.056, 20.787], [7.105, 8.816, 16.576], [6.86, 7.102, 18.505], [1.408, 1.805, 21.886], [0.113, 0.059, 22.259], [1.524, 7.036, 18.374], [9.246, 3.556, 20.786], [9.245, 7.058, 20.786], [0.112, 7.061, 22.262], [0.158, 1.81, 20.302], [2.099, 8.89, 16.837], [9.48, 0.121, 18.644], [8.293, 7.101, 17.035], [5.671, 5.289, 18.178], [2.881, 8.805, 20.498], [0.727, 0.523, 12.168], [8.357, 3.809, 16.686], [7.804, 0.055, 22.308], [7.083, 5.436, 16.73], [8.257, 0.024, 17.039], [4.316, 3.509, 18.698], [2.553, 7.053, 22.31], [2.88, 1.808, 20.496], [6.815, 3.401, 18.04], [8.13, 8.807, 20.497], [2.88, 0.235, 16.987], [2.555, 3.555, 22.311], [4.792, 8.012, 16.404], [9.244, 0.057, 20.784], [4.252, -0.035, 18.481], [5.67, 1.759, 18.158], [1.445, 0.185, 18.455], [3.994, 0.057, 20.785], [5.362, 0.06, 22.258], [0.16, 5.311, 20.303], [8.131, 1.807, 20.496], [5.362, 7.059, 22.261], [0.509, 8.828, 18.188], [0.159, 8.809, 20.302], [9.593, 8.871, 16.715], [6.411, 10.046, 14.236], [6.659, 5.305, 21.887], [5.409, 8.809, 20.303], [6.817, 0.032, 18.47], [4.281, 5.181, 16.774], [7.805, 3.555, 22.31], [0.28, 1.874, 18.148], [8.249, 4.334, 14.6], [2.011, 10.113, 11.131], [5.336, 0.896, 14.979], [2.622, 2.141, 13.389], [7.797, 9.59, 12.97], [1.01, 7.487, 12.884], [1.793, 5.159, 16.685], [5.741, 4.625, 13.999], [5.376, 8.31, 11.788], [2.821, 7.467, 13.252], [4.284, 1.939, 16.66], [9.081, 4.127, 12.862], [7.188, 6.907, 14.554], [2.659, 7.037, 14.927], [6.736, 2.512, 12.664], [5.827, 8.314, 14.857], [4.01, 10.289, 15.285], [3.009, 9.1, 12.129]]}, "run_times": ["melt and quench of 2 cells with the learned potential PET-MAD, 64 runs (162 atoms): 2,114 to 5,623 s each on 4 vCPUs (AMD EPYC, Intel Xeon).", "r²SCAN relaxation, 128 runs (162 atoms): 72 to 1,006 s each on 16 vCPUs (AMD EPYC, Intel Xeon).", "HSE06 single point, 4 runs (162 atoms): 407 to 1,090 s each on 16 vCPUs (AMD EPYC, Intel Xeon)."]}